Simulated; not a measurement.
{"material": "amorphous SiO₂/largely crystalline HfO₂ with an oxide layer of 75% Nd and 25% Mo", "family": "dipole layers between amorphous silica and largely crystalline hafnia", "design": {"dopant": "Nd", "codopant": "Mo", "share": 25}, "added_cations_1e14_per_cm2": {"Mo": 1.81, "Nd": 5.44}, "method": "Learned potentials made this structure. NEP89 quenched the two films, and PET-MAD relaxed them, and then, with every mass set to 25 u, melted the middle of the stack at 5000 K, held it at 3200 K for 4.5 ps, cooled it to 1400 K in 9 ps and then to 100 K, and relaxed it. r²SCAN in our DFT code at 500 eV (PAW, Γ point, dipole correction) then relaxed it for up to 12 steps, towards 0.12 eV/Å. Atoms tagged 0 stayed where the potentials put them, and those tagged 2 moved as one body. The undoped stacks' and crystalline oxides' values were calculated beforehand in our DFT code, with the same PAW files. A threshold shift is the vacuum step of a blank, which is the same stack with a layer of HfO₂, less this stack's. The learned potential is poor for open 4f shells, so it melted La in place of Nd, and only the DFT relaxation tells the two apart. There Nd is trivalent, with its 4f electrons held in the core, so their levels are left out of the gap.", "check_against_measurements": "This method missed its check: for six elements, differences between mean shifts were 0.32 V off, where 0.25 was allowed and predicting no change gives 0.44. That supports a large change's direction, and not its size. The other quantities are unchecked. No measured shift was compared for Mo. No measured shift was compared for Nd.", "limits": "There is no silicon channel, gate metal or fixed charge, and the layer was put at the interface by hand. The potentials have no explicit long-range electrostatics. PET-MAD's energies favour large dipoles more than r²SCAN's do, so it probably exaggerates differences between layers. The slab's free faces can set its gap. The melt's height is fixed by an assumed volume for each oxide, which the added thickness mostly repeats.", "note": "This is one small glass. Its step scatters from glass to glass by 0.6 to 1.2 V, depending on the layer, so only the mean of many is a prediction. A state's shares are as our DFT code divides it among the atoms, and another division would give other shares.", "caution": "Some of these results are doubtful; see the notes after them.", "zero_of_the_shifts": "The blank only adds HfO₂ to HfO₂, which should shift nothing, yet its vacuum step lies 0.26 ± 0.05 V from that of the stack with no layer, for an unknown cause. So the zero of these shifts is unsure by about that much, and those from the blank were mostly more negative than the measured ones.", "threshold_shift_of_all_cells_V": {"mean": -0.444, "standard_error": 0.076, "cells": 126, "mean_from_the_stack_with_no_layer": -0.181}, "r2SCAN": {"vacuum_step_hafnia_less_silica_eV": -0.753, "slab_gap_eV": 1.51, "highest_filled_state_shares": {"O": 0.95, "Si": 0.03, "Hf": 0.0, "Nd": 0.02, "Mo": 0.0}, "lowest_empty_state_shares": {"O": 0.4, "Si": 0.0, "Hf": 0.03, "Nd": 0.01, "Mo": 0.56}, "threshold_shift_V": -0.771, "largest_force_left_eV_per_angstrom": 0.066, "dopants": {"Mo": {"effective_coordination_number": 4.13, "oxygen_bond_angstrom": 1.803, "share_of_its_oxygens_on_Si": 0.22, "share_of_its_oxygens_on_Hf": 0.44}, "Nd": {"effective_coordination_number": 5.56, "oxygen_bond_angstrom": 2.408, "share_of_its_oxygens_on_Si": 0.52, "share_of_its_oxygens_on_Hf": 0.41}}, "Si_O_Si_bridges": 41, "oxygens_on_one_Si": 14, "O_O_bonds": 0}, "structure_from_the_learned_potentials": {"cell_angstrom": [10.5, 10.5, 30.0], "elements": "O Si Si O O O Si O O O O Si O Si Si O Si Si O O O Si Si O O O O O O O O O Si O O O Si Si O O O Si O O O O Si O Si O Si O O O O Si O O Si Si O O Si Si O O Si O Si O O O Hf O O Hf O O Hf O O O Hf Hf Hf O O Hf O O Hf O O Hf O O O Hf O O O O O O Hf Hf O O O O O O O O O O O Hf Hf O O O O O O Hf Hf O O Hf O O Hf Hf Hf O O O O Hf O Hf Hf Hf O O O O O O O Nd O O Nd O O Nd O Mo O O Nd Mo Nd O Nd", "tags": "11011110011110101111101110110111100101000000001100000110011111001001000012212211222112212211122211111112211121121222122111212212221122222111122111111111111111111111111", "positions_angstrom": [[1.744, 2.882, 9.767], [1.55, 7.923, 9.486], [0.545, 3.571, 8.953], [1.871, 1.394, 12.005], [10.275, 4.468, 10.028], [7.19, 10.338, 16.071], [5.232, 1.334, 12.274], [4.433, 6.752, 5.366], [5.133, 9.379, 5.862], [7.974, 7.909, 12.313], [4.84, 5.471, 9.639], [9.9, 5.947, 10.53], [5.539, 2.072, 9.691], [8.955, 9.348, 7.003], [9.0, 9.159, 12.303], [5.259, 4.156, 5.422], [4.692, 5.056, 15.88], [7.03, 7.116, 13.401], [0.006, 8.615, 12.704], [5.003, 0.126, 11.07], [4.29, 4.525, 14.442], [8.358, 6.497, 8.256], [1.638, 8.454, 12.373], [3.108, 0.76, 9.499], [4.35, 2.704, 12.196], [4.256, 7.725, 7.804], [8.487, 6.384, 9.867], [10.078, 5.965, 12.089], [6.817, 6.023, 8.18], [2.884, 2.052, 15.819], [5.47, 8.054, 19.848], [5.071, 0.556, 13.702], [4.74, 0.686, 9.507], [9.848, 2.943, 7.979], [9.446, 10.3, 8.217], [6.763, 8.364, 14.533], [4.066, 5.213, 5.8], [1.85, 1.383, 10.415], [5.896, 3.523, 7.833], [5.955, 1.586, 5.907], [10.474, 4.151, 5.69], [6.244, 3.152, 6.287], [1.408, 8.662, 8.04], [2.59, 8.597, 5.799], [10.284, 9.016, 6.077], [8.441, 7.936, 7.577], [6.963, 2.394, 10.403], [0.393, 0.823, 9.945], [6.064, 0.06, 6.521], [7.864, 3.404, 6.1], [1.165, 8.214, 6.507], [2.559, 4.74, 5.353], [1.379, 4.453, 7.856], [8.966, 9.856, 10.866], [2.338, 9.552, 13.345], [1.242, 4.994, 6.304], [0.971, 6.608, 6.336], [2.659, 6.717, 9.541], [7.941, 9.488, 14.952], [9.367, 0.428, 9.701], [8.254, 1.617, 9.788], [6.993, 4.02, 10.114], [9.262, 3.897, 6.764], [3.867, 6.323, 8.593], [1.84, 8.852, 10.78], [5.434, 0.229, 8.02], [4.122, 8.143, 6.206], [0.221, 7.106, 9.739], [6.134, 4.733, 8.894], [9.126, 5.378, 7.406], [7.634, 10.082, 6.364], [3.843, 5.244, 7.399], [2.475, 2.848, 17.585], [5.56, 7.7, 22.831], [5.559, 10.423, 22.637], [2.679, 9.757, 17.622], [9.059, 7.699, 22.829], [7.311, 5.213, 24.592], [0.574, 4.587, 19.433], [6.046, 4.072, 19.895], [9.062, 10.422, 22.638], [0.309, 2.772, 24.642], [9.06, 3.92, 24.219], [7.334, 4.427, 18.14], [5.74, 2.091, 19.587], [3.809, 5.214, 24.592], [9.058, 2.449, 22.829], [10.09, 9.074, 17.346], [3.809, 8.022, 24.644], [7.309, 2.772, 24.647], [9.22, 10.455, 20.438], [1.271, 8.151, 18.177], [3.413, 4.769, 16.991], [9.061, 9.169, 24.221], [0.31, 8.021, 24.644], [0.31, 10.464, 24.594], [1.599, 6.772, 15.925], [2.17, 1.089, 20.376], [6.241, 6.135, 18.42], [5.701, 0.017, 18.94], [7.328, 6.465, 21.042], [1.993, 1.006, 18.347], [7.068, 2.439, 18.112], [0.308, 5.214, 24.592], [2.06, 3.919, 24.218], [9.015, 7.174, 20.155], [2.641, 9.603, 19.886], [4.357, 2.38, 18.167], [7.309, 10.462, 24.594], [2.052, 5.954, 18.93], [4.081, 1.368, 20.943], [9.061, 5.173, 22.634], [9.062, 5.041, 19.265], [2.06, 10.422, 22.637], [5.56, 5.174, 22.636], [5.56, 2.448, 22.832], [7.259, 1.04, 20.885], [5.56, 3.92, 24.219], [7.309, 6.584, 23.118], [4.444, 6.706, 16.0], [10.445, 8.763, 20.511], [0.368, 6.345, 20.794], [2.06, 2.448, 22.829], [9.478, 0.02, 18.477], [3.81, 2.772, 24.645], [3.809, 1.333, 23.12], [5.526, 6.04, 20.356], [7.31, 8.021, 24.646], [2.059, 5.173, 22.636], [2.06, 9.169, 24.22], [0.836, 4.044, 17.577], [8.837, 7.728, 18.262], [0.309, 6.584, 23.118], [5.56, 9.17, 24.221], [0.308, 1.333, 23.119], [2.059, 7.7, 22.828], [3.81, 10.463, 24.595], [6.777, 1.904, 11.938], [3.666, 7.881, 18.042], [1.909, 7.738, 20.238], [0.255, 1.169, 21.003], [7.309, 1.334, 23.12], [3.809, 6.584, 23.118], [5.996, 9.709, 20.711], [7.879, 5.995, 14.132], [7.831, 8.957, 20.563], [1.843, 3.089, 19.802], [10.108, 3.767, 14.117], [5.973, 4.311, 16.474], [1.255, 9.841, 16.267], [8.758, 4.234, 16.594], [4.307, 8.708, 14.145], [10.021, 1.572, 15.759], [4.27, 9.804, 16.358], [1.522, 1.076, 14.255], [5.53, 6.807, 12.897], [9.172, 8.618, 15.579], [4.05, 4.935, 12.282], [8.524, 10.127, 13.548], [2.689, 6.553, 17.243], [2.318, 7.048, 12.794], [3.625, 6.682, 20.965], [5.541, 1.628, 16.036], [9.068, 2.992, 15.337], [6.106, 8.4, 17.619], [7.517, 2.457, 14.756], [10.13, 6.21, 14.217]]}, "structure_after_r2SCAN": {"cell_angstrom": [10.5, 10.5, 30.0], "elements": "O Si Si O O O Si O O O O Si O Si Si O Si Si O O O Si Si O O O O O O O O O Si O O O Si Si O O O Si O O O O Si O Si O Si O O O O Si O O Si Si O O Si Si O O Si O Si O O O Hf O O Hf O O Hf O O O Hf Hf Hf O O Hf O O Hf O O Hf O O O Hf O O O O O O Hf Hf O O O O O O O O O O O Hf Hf O O O O O O Hf Hf O O Hf O O Hf Hf Hf O O O O Hf O Hf Hf Hf O O O O O O O Nd O O Nd O O Nd O Mo O O Nd Mo Nd O Nd", "tags": "11011110011110101111101110110111100101000000001100000110011111001001000012212211222112212211122211111112211121121222122111212212221122222111122111111111111111111111111", "positions_angstrom": [[1.767, 2.916, 9.754], [1.565, 7.926, 9.475], [0.545, 3.571, 8.953], [1.944, 1.374, 11.929], [10.284, 4.478, 10.024], [7.442, 10.278, 15.942], [5.296, 1.432, 12.193], [4.433, 6.752, 5.366], [5.133, 9.379, 5.862], [8.109, 7.9, 12.195], [4.843, 5.471, 9.641], [9.92, 5.954, 10.546], [5.747, 2.021, 9.64], [8.955, 9.348, 7.003], [9.177, 9.112, 12.206], [5.259, 4.156, 5.422], [4.904, 5.142, 15.586], [7.121, 7.125, 13.24], [0.158, 8.547, 12.639], [5.066, 0.153, 11.053], [4.365, 4.589, 14.209], [8.358, 6.497, 8.256], [1.783, 8.438, 12.302], [3.215, 0.849, 9.442], [4.414, 2.774, 12.01], [4.256, 7.725, 7.804], [8.508, 6.38, 9.865], [10.149, 5.971, 12.096], [6.817, 6.023, 8.18], [3.141, 2.081, 15.553], [5.696, 8.147, 19.481], [5.169, 0.637, 13.618], [4.83, 0.714, 9.496], [9.848, 2.943, 7.979], [9.446, 10.3, 8.217], [6.883, 8.378, 14.382], [4.066, 5.213, 5.8], [1.944, 1.41, 10.35], [5.896, 3.523, 7.833], [5.955, 1.586, 5.907], [10.474, 4.151, 5.69], [6.244, 3.152, 6.287], [1.408, 8.662, 8.04], [2.59, 8.597, 5.799], [10.284, 9.016, 6.077], [8.441, 7.936, 7.577], [7.106, 2.427, 10.405], [0.536, 0.793, 9.818], [6.064, 0.06, 6.521], [7.864, 3.404, 6.1], [1.165, 8.214, 6.507], [2.559, 4.74, 5.353], [1.379, 4.453, 7.856], [9.136, 9.826, 10.79], [2.466, 9.537, 13.274], [1.242, 4.994, 6.304], [0.971, 6.608, 6.336], [2.648, 6.69, 9.523], [8.119, 9.443, 14.77], [9.492, 0.447, 9.678], [8.447, 1.682, 9.871], [7.046, 4.048, 10.087], [9.262, 3.897, 6.764], [3.867, 6.323, 8.593], [1.939, 8.883, 10.72], [5.434, 0.229, 8.02], [4.122, 8.143, 6.206], [0.232, 7.137, 9.776], [6.134, 4.733, 8.894], [9.126, 5.378, 7.406], [7.634, 10.082, 6.364], [3.843, 5.244, 7.399], [2.745, 2.926, 17.28], [5.824, 7.773, 22.44], [5.823, 10.496, 22.246], [2.89, 9.812, 17.312], [9.324, 7.772, 22.438], [7.576, 5.286, 24.201], [0.798, 4.647, 19.093], [6.308, 4.172, 19.506], [9.326, 10.496, 22.247], [0.573, 2.846, 24.251], [9.324, 3.994, 23.828], [7.571, 4.534, 17.744], [6.027, 2.2, 19.243], [4.073, 5.287, 24.202], [9.322, 2.522, 22.438], [10.3, 9.11, 17.031], [4.073, 8.095, 24.253], [7.574, 2.845, 24.257], [9.472, 10.522, 20.069], [1.497, 8.173, 17.851], [3.684, 4.86, 16.754], [9.325, 9.243, 23.83], [0.574, 8.095, 24.253], [0.575, 10.537, 24.204], [1.772, 6.765, 15.637], [2.423, 1.155, 20.03], [6.492, 6.238, 18.039], [5.962, 0.111, 18.517], [7.567, 6.541, 20.658], [2.251, 1.072, 18.014], [7.337, 2.533, 17.743], [0.573, 5.287, 24.202], [2.325, 3.993, 23.828], [9.255, 7.243, 19.813], [2.886, 9.658, 19.525], [4.624, 2.464, 17.836], [7.574, 10.536, 24.204], [2.328, 5.99, 18.641], [4.358, 1.416, 20.555], [9.326, 5.246, 22.244], [9.308, 5.128, 18.898], [2.325, 10.495, 22.247], [5.825, 5.247, 22.245], [5.825, 2.522, 22.441], [7.516, 1.131, 20.495], [5.825, 3.993, 23.828], [7.574, 6.658, 22.728], [4.647, 6.79, 15.676], [10.694, 8.839, 20.14], [0.622, 6.414, 20.429], [2.325, 2.521, 22.439], [9.737, 0.092, 18.114], [4.074, 2.846, 24.254], [4.074, 1.406, 22.73], [5.776, 6.13, 19.967], [7.575, 8.094, 24.255], [2.323, 5.246, 22.245], [2.324, 9.242, 23.829], [1.117, 4.178, 17.232], [9.068, 7.777, 17.93], [0.573, 6.657, 22.727], [5.825, 9.243, 23.83], [0.573, 1.407, 22.728], [2.324, 7.773, 22.437], [4.074, 10.537, 24.205], [6.866, 1.949, 11.929], [3.875, 7.916, 17.692], [2.166, 7.801, 19.926], [0.502, 1.247, 20.619], [7.573, 1.407, 22.73], [4.074, 6.658, 22.727], [6.235, 9.809, 20.301], [7.885, 5.979, 14.013], [8.067, 9.042, 20.18], [2.102, 3.16, 19.444], [10.177, 3.722, 13.803], [6.196, 4.384, 16.127], [1.459, 9.884, 15.97], [9.032, 4.399, 16.204], [4.503, 8.784, 13.871], [10.282, 1.608, 15.543], [4.491, 9.824, 16.062], [1.709, 1.065, 14.138], [5.624, 6.894, 12.691], [9.355, 8.505, 15.304], [4.09, 5.076, 12.121], [8.685, 10.128, 13.403], [2.873, 6.597, 16.964], [2.567, 7.058, 12.617], [3.884, 6.764, 20.596], [5.753, 1.582, 15.849], [9.247, 2.968, 15.096], [6.256, 8.473, 17.252], [7.688, 2.374, 14.618], [10.099, 6.115, 14.24]]}, "notes_on_the_results": {"known_limit": "Where our DFT code holds a lanthanide's 4f shell in the core, it uses pslibrary's PAW files with an added f projector. That projector was set by agreement with VASP, so a repeat in VASP isn't wholly independent. "}, "run_times": ["melt and quench of 2 cells with the learned potential PET-MAD, 64 runs (167 atoms): 3,159 to 6,174 s each on 4 vCPUs (AMD EPYC).", "r²SCAN relaxation in our DFT code, 128 runs (167 atoms): 173 to 892 s each on 16 vCPUs (AMD EPYC, Intel Xeon).", "HSE06 single point in our DFT code, 4 runs (167 atoms): 528 to 905 s each on 16 vCPUs (AMD EPYC)."]}